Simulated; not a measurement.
{"formula": "SiP2O7", "space_group": "P6_3/m", "property": "band gap", "method": {"name": "HSE06, without phonons or spin–orbit coupling, but for the values that name the coupling", "program": "dft"}, "notes": ["The remaining notes are on the crystal's structure and ground state.", "A real form can lie above another if it is made at high pressure or temperature. DFT can also misrank two forms, as r²SCAN puts rutile above anatase, and hcp Co above bcc."], "structure": {"cell": {"a": 4.72, "c": 12.032}, "sites": [["Si", "2b", 0, 0, 0], ["P", "4f", "1/3", "2/3", 0.12], ["O", "2c", "1/3", "2/3", 0.25], ["O", "12i", 0.064, 0.3298, 0.086]], "relaxed_in": "r²SCAN", "starting_structure": "a calculated one from the Open Quantum Materials Database"}, "values": {"band_gap_eV": 8.19, "gap_type": "direct", "valence_top_at": "Γ", "conduction_bottom_at": "Γ", "least_direct_gap_eV": 8.19, "band_gap_with_spin_orbit_eV": 8.19}, "ground_state": {"method": "r²SCAN", "program": "dft", "energy_above_hull_meV_per_atom": 6, "band_gap_eV": 6.98, "magnetic_order": "none"}, "notes_on_the_results": {"notes": ["Spin–orbit coupling doesn't change the gap in r²SCAN on this structure, and so is taken not to change HSE06's.", "The remaining notes are on the crystal's structure and ground state.", "The crystal lies 6 meV per atom above another structure of this formula, a measured one (COD 8103663) in space group P2_1/c."], "on_the_method": {"known_error": "In our tests on 19 crystals other than halides to which it gave over 6 eV, HSE06 missed the measured gap, mostly an edge of absorption, by 0.65 eV on average, and was usually too narrow."}}, "run_times": {"this_property": ["HSE06 single point with band energies (20 atoms, 32 k-points, bands at 3 k-points): 21 s on 16 vCPUs (AMD EPYC).", "r²SCAN+SOC single point with band energies (20 atoms, 50 k-points, with a search for the band edges over many further k-points): 10 s on 16 vCPUs (AMD EPYC).", "Together these used 8.3 vCPU-minutes.", "Of these, the runs added for a study of the band edges with spin–orbit coupling (methods run: r²SCAN+SOC) used 2.7 vCPU-minutes.", "A calculation may also rest on runs that weren't added for it."]}}